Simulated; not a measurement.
{"formula": "Pd15AgBi4", "space_group": "P4/mmm", "property": "optical response and colour of a metal", "method": {"name": "r²SCAN", "program": "dft", "known_error": "In our tests on 21 metals, its reflectance near 633 nm missed the measured one by 4 percentage points in the median, but by 19 to 28 in copper, TiN and AuAl₂, and in an earlier test by 38 in VN."}, "notes": ["The spectrum is that of independent particles, without local fields or spin–orbit coupling. The free electrons' damping isn't calculated, but taken as 0.1 eV. The transitions between bands are smeared by 0.1 eV, and their lifetimes, which would smooth peaks and dips, are left out.", "A reflectance is a flat surface's at normal incidence, and the colour is that of its mirror reflection in daylight. They and ε are means over polarisations. The film is free-standing and has that mean ε, and the sunlight is AM1.5G. The sphere is far smaller than the wavelength, and a value for a range is a mean over photon energy.", "The lowest plasmon is taken as the first energy at which ε₁ rises through zero with an ε₂ under 2, or under 5 if that zero is sharp."], "values": {"unscreened_plasma_energy_of_free_electrons_eV": 2.37, "least_unscreened_plasma_energy_over_polarisations_eV": 1.8, "polarisation_of_plasmon_and_onset": "across c", "lowest_plasmon_eV": null, "interband_onset_eV": null, "reflectance_percent": {"450 nm": 64, "550 nm": 67, "633 nm": 67, "650 nm": 67}, "permittivity_at_633_nm": {"ε1": -9.1, "ε2": 37}, "interband_ε2": {"0.5 eV": 63, "0.75 eV": 55, "1 eV": 47, "1.25 eV": 43, "1.5 eV": 39, "2 eV": 35, "3 eV": 12, "5 eV": 6.6}, "plasmonic_quality_−ε1/ε2_at_633_nm": 0.24, "colour_CIELAB": {"L*": 85, "a*": 0, "b*": 2, "C*": 2}, "sunlight_absorbed_by_an_opaque_piece_percent": 36, "daylight_through_a_10_nm_film_percent": 15, "width_of_hyperbolic_range_eV": 0.0, "absorption_of_a_small_sphere_in_water_um2_per_um3": {"400 to 700 nm": 13, "700 to 1350 nm": 3.3}, "mean_interband_ε2_from_800_to_2500_nm": 49}, "structure": {"cell": {"a": 4.081, "c": 20.281}, "sites": [["Pd", "1a", 0, 0, 0], ["Pd", "2e", 0, 0.5, 0.5], ["Pd", "2g", 0, 0, 0.2017], ["Pd", "2g", 0, 0, 0.4005], ["Pd", "4i", 0, 0.5, 0.0953], ["Pd", "4i", 0, 0.5, 0.2985], ["Ag", "1c", 0.5, 0.5, 0], ["Bi", "2h", 0.5, 0.5, 0.1879], ["Bi", "2h", 0.5, 0.5, 0.3967]], "relaxed_in": "r²SCAN", "starting_structure": "a calculated one from the Alexandria database"}, "ground_state": {"method": "r²SCAN", "program": "dft", "energy_above_hull_meV_per_atom": 6, "magnetic_order": "none"}, "notes_on_the_results": {"notes": ["The free electrons' plasma energy is 2.37 eV (2.6 across c and 1.8 along c). The plasmon is given for light polarised across c, where the crystal conducts best. That polarisation's ε₁ first rises through zero at 0.36 eV, but with an ε₂ of 78 that is too damped to count as a plasmon. That polarisation has no plasmon up to 24 eV.", "For light polarised across c, the ε₂ of the transitions between bands is already over 1 at 0.3 eV, the lowest energy that is looked at, so no onset is given.", "The absorption of a small sphere of it in water has no strong, clear peak between 0.5 and 5 eV, but rises to 72 μm² per μm³ by 5 eV. The sphere's plasmon needs ε₁ near −3.5 and a small ε₂.", "From 0.3 eV, the lowest energy that is looked at, to 0.36 eV, ε₁ is negative for one polarisation and positive for another. But to count as hyperbolic it has to be larger in size than ε₂ in both, and no such range is 0.05 eV wide. Within that stretch it comes nearest at 0.30 eV, where ε is −16 + 97i across c and 13 + 122i along c."]}, "run_times": {"this_property": ["r²SCAN single point with independent-particle optics (20 atoms, 256 k-points, 128-point k-mesh for the optics, 354 bands, k·p interpolation between the k-points): 3.5 min on 16 vCPUs (Intel Xeon)."]}}